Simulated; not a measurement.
{"formula": "KSrVO4", "space_group": "Pnma", "property": "dielectric response", "method": {"name": "r²SCAN perturbation theory, at 0 K", "program": "dft"}, "notes": ["The indices and the reflectance, at normal incidence, hold well below the gap and above the vibrations, and the polarisability is by Clausius and Mossotti's relation. A single permittivity is a mean over directions, and the single index and the reflectance follow from the mean electronic permittivity. The principal indices are listed lowest first, and the birefringence is their spread.", "Tensors have x along a and y in the plane of a and b, and a Born tensor is that of the atom at its site's listed position, with a row for each direction of the field. An element's sites are numbered in the structure's order.", "The listed frequencies are harmonic, at Γ and transverse, with each degenerate set given once, and a negative one is imaginary. Stability away from Γ wasn't calculated.", "The remaining notes are on the crystal's structure and ground state.", "In a chromate or an alkali metal's vanadate, the gap in r²SCAN can be too wide, as four were by 15 to 23% in our tests."], "structure": {"cell": {"a": 7.437, "b": 5.815, "c": 9.974}, "sites": [["K", "4c", 0.1531, 0.25, 0.0782], ["Sr", "4c", -0.0007, 0.25, 0.699], ["V", "4c", 0.2234, 0.25, 0.4168], ["O", "4c", 0.3173, 0.25, 0.5742], ["O", "4c", 0.4977, 0.25, 0.0636], ["O", "8d", 0.213, 0.5076, 0.831]], "relaxed_in": "r²SCAN", "starting_structure": "a measured one from the Crystallography Open Database"}, "values": {"static_permittivity": null, "electronic_permittivity": 3.17, "ionic_permittivity": null, "refractive_index": 1.78, "principal_refractive_indices": [1.767, 1.785, 1.787], "birefringence": 0.02, "reflectance_below_the_gap": 0.079, "electronic_polarisability_Å3_per_formula_unit": 10.8, "static_permittivity_tensor": null, "electronic_permittivity_tensor": [[3.12, 0, 0], [0, 3.19, 0], [0, 0, 3.19]], "born_charges_e": [{"site": "K", "mean": 1.19, "tensor": [[1.35, 0, -0.03], [0, 1.14, 0], [0.04, 0, 1.08]]}, {"site": "Sr", "mean": 2.72, "tensor": [[2.52, 0, -0.09], [0, 2.72, 0], [0.17, 0, 2.92]]}, {"site": "V", "mean": 3.21, "tensor": [[3.08, 0, -0.14], [0, 3.35, 0], [-0.1, 0, 3.2]]}, {"site": "O1", "mean": -1.79, "tensor": [[-1.48, 0, -0.81], [0, -1.02, 0], [-0.67, 0, -2.88]]}, {"site": "O2", "mean": -1.63, "tensor": [[-2.81, 0, -0.35], [0, -0.94, 0], [-0.25, 0, -1.13]]}, {"site": "O3", "mean": -1.85, "tensor": [[-1.33, -0.42, -0.43], [-0.47, -2.63, -0.98], [-0.29, -0.98, -1.6]]}], "infrared_active_frequencies_cm-1": [44, 93, 112, 122, 124, 130, 136, 142, 151, 167, 173, 182, 183, 190, 204, 207, 325, 341, 354, 369, 369, 393, 401, 410, 807, 811, 826, 847, 879, 889, 906], "permittivity_that_each_adds": null, "other_optical_frequencies_cm-1": [-66, 52, 65, 72, 95, 100, 105, 106, 110, 116, 117, 124, 125, 134, 135, 143, 144, 145, 148, 165, 167, 172, 176, 185, 186, 187, 192, 200, 206, 314, 325, 338, 345, 358, 361, 380, 384, 385, 393, 396, 404, 799, 808, 810, 810, 831, 859, 867, 877, 890], "highest_polar_longitudinal_frequency_cm-1": 932}, "ground_state": {"method": "r²SCAN", "program": "dft", "energy_above_hull_meV_per_atom": 0, "magnetic_order": "none"}, "notes_on_the_results": {"notes": ["The static permittivity is too unsure to count as a result. A vibration at Γ is imaginary, at 66i cm⁻¹, so in r²SCAN the crystal would distort, unless zero-point motion or heat holds it. The ions' response holds only at a minimum. Moving the atoms along the vibration at 66i cm⁻¹ would lower the space group to P2_12_12_1. As calculated, the static permittivity would be 7.23 along a, 24.2 along b and 9.64 along c, with a mean of 13.7.", "The lowest optical vibration's kinetic energy is 65% O and 24% Sr, and the highest one's 70% O and 30% V.", "By site, the lowest vibration's kinetic energy is 50% O2, 24% Sr and 15% O3.", "The structure's symmetry forbids piezoelectricity."], "on_the_method": {"known_error": "In our tests against measurements, in r²SCAN, electronic permittivities under 5, in transition metals' compounds, were typically 10% off (4 crystals)."}}, "run_times": {"this_property": ["r²SCAN DFPT Γ-point phonons, permittivity and Born charges with their ground state (28 atoms, 24 k-points, further k-points of its own for the field's response): 98 s on 16 vCPUs (Intel Xeon)."]}}